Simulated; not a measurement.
{"formula": "C16H17F3N2O2", "space_group": "P-1", "property": "Bader charges", "method": {"name": "r²SCAN+rVV10, with Bader's analysis of the density", "program": "our DFT code", "known_error": "In our tests on over 100 crystals, our DFT code's and VASP's mean charges of an element differed by 0.01 e in the median, and by about 0.3 e at most, in perchlorates, where our DFT code's match a calculation with all the electrons."}, "notes": ["Sites are numbered by element in the order of the structure's list, and are given only where an element's atoms differ by 0.05 e or more.", "A Bader charge is not an oxidation state: in a salt it's usually smaller, and in an alloy it also counts how the atoms share the space.", "Our own script averages the atoms' charges, and gives any maximum of the density on a bond between two like atoms of a non-metal or metalloid to those atoms.", "The remaining notes are on the crystal's structure and ground state.", "In a crystal of molecules, the gap in r²SCAN+rVV10 was typically 35 to 45% narrower than by G₀W₀ in our tests."], "structure": {"cell": {"a": 8.929, "b": 9.39, "c": 10.172, "alpha": 74.4, "beta": 87.4, "gamma": 61.73}, "sites": [["C", "2i", 0.0532, 0.155, 0.2285], ["C", "2i", 0.0867, 0.1715, 0.0914], ["C", "2i", 0.1159, 0.8184, 0.7266], ["C", "2i", 0.1843, 0.1041, 0.3283], ["C", "2i", 0.1571, 0.9544, 0.731], ["C", "2i", 0.1945, 0.5537, 0.6654], ["C", "2i", 0.2191, 0.5261, 0.2449], ["C", "2i", 0.2203, 0.6979, 0.6698], ["C", "2i", 0.2489, 0.1406, 0.0549], ["C", "2i", 0.2417, 0.4931, 0.5432], ["C", "2i", 0.2374, 0.3355, 0.5446], ["C", "2i", 0.3013, 0.4936, 0.1146], ["C", "2i", 0.347, 0.07, 0.2917], ["C", "2i", 0.3505, 0.7039, 0.2386], ["C", "2i", 0.3797, 0.0882, 0.1549], ["C", "2i", 0.428, 0.6603, 0.1104], ["H", "2i", 0.0151, 0.7903, 0.9854], ["H", "2i", 0.0879, 0.6311, 0.2206], ["H", "2i", 0.1579, 0.0898, 0.4347], ["H", "2i", 0.1206, 0.3583, 0.4921], ["H", "2i", 0.2126, 0.4146, 0.3038], ["H", "2i", 0.2206, 0.4741, 0.0517], ["H", "2i", 0.2299, 0.8226, 0.21], ["H", "2i", 0.244, 0.2663, 0.6511], ["H", "2i", 0.2717, 0.1603, 0.9475], ["H", "2i", 0.3325, 0.6998, 0.6264], ["H", "2i", 0.3457, 0.2573, 0.4964], ["H", "2i", 0.427, 0.3802, 0.1409], ["H", "2i", 0.4485, 0.0288, 0.37], ["H", "2i", 0.4358, 0.7191, 0.3001], ["H", "2i", 0.4408, 0.7662, 0.0449], ["H", "2i", 0.4455, 0.4517, 0.8651], ["H", "2i", 0.5067, 0.0626, 0.1268], ["O", "2i", 0.1351, 0.4892, 0.7598], ["O", "2i", 0.3203, 0.6321, 0.0341], ["N", "2i", 0.2865, 0.5866, 0.4486], ["N", "2i", 0.3175, 0.5702, 0.3237], ["F", "2i", 0.0394, 0.1061, 0.6498], ["F", "2i", 0.1571, 0.9745, 0.8572], ["F", "2i", 0.3104, 0.9289, 0.6871]], "relaxed_in": "r²SCAN+rVV10", "starting_structure": "a measured one from the Crystallography Open Database"}, "values": {"mean_charges_e": {"C": 0.3, "H": 0.05, "O": -1.15, "N": -0.7, "F": -0.68}, "charges_of_unlike_sites_e": {"C1": -0.01, "C2": -0.02, "C3": 0.0, "C4": -0.03, "C5": 1.81, "C6": 1.0, "C7": 0.3, "C8": -0.01, "C9": -0.03, "C10": 0.59, "C11": -0.03, "C12": 0.51, "C13": -0.04, "C14": 0.33, "C15": -0.04, "C16": 0.51, "H1": 0.09, "H2": 0.05, "H3": 0.06, "H4": 0.04, "H5": 0.07, "H6": 0.07, "H7": 0.05, "H8": 0.06, "H9": 0.06, "H10": 0.11, "H11": 0.02, "H12": 0.03, "H13": 0.04, "H14": 0.05, "H15": 0.04, "H16": 0.04, "H17": 0.04, "O1": -1.18, "O2": -1.12, "N1": -0.73, "N2": -0.68}, "mean_basin_volumes_Å3": {"C": 9.0, "H": 6.5, "O": 16.0, "N": 12.0, "F": 14.9}}, "ground_state": {"method": "r²SCAN+rVV10", "program": "our DFT code", "energy_above_hull_meV_per_atom": 311, "magnetic_order": "none"}, "notes_on_the_results": {"notes": ["The remaining notes are on the crystal's structure and ground state.", "Its volume ends 8% smaller than in the measured structure from which it began. The calculation leaves out thermal and zero-point expansion."]}, "run_times": {"this_property": ["Our DFT code, r²SCAN+rVV10 single point with Bader charges (80 atoms, 64 k-points): 71 s on 16 vCPUs (Intel Xeon)."]}}